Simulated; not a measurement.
{"formula": "Cs2CaBr3Cl", "space_group": "Immm", "property": "refractive index and optical absorption", "method": {"name": "r²SCAN+rVV10 by independent particles, moved to HSE06's gap, without excitons, local fields, phonons or spin–orbit coupling", "program": "dft", "known_error": "In our tests on 54 crystals with direct gaps over 1.2 eV, it missed the refractive index measured below the gap by 3% on average, while Abbe numbers were about a quarter too high, and absorption near the edge was often only half the measured."}, "notes": ["The onsets rest on HSE06's gap, which is too narrow in such halides, and leave out excitons, which lower a real edge and so take back part of that error. In our tests on five, that gap lay from 1.5 eV under the measured edge of absorption to 0.3 above it.", "The remaining notes are on the crystal's structure and ground state.", "The gap of a halide in r²SCAN+rVV10 is typically 25 to 35% too narrow, by our tests."], "caution": "Some of these results are doubtful; see the notes after them.", "structure": {"cell": {"a": 5.347, "b": 5.606, "c": 17.964}, "sites": [["Cs", "4i", 0, 0, 0.3585], ["Ca", "2a", 0, 0, 0], ["Br", "2d", 0.5, 0, 0.5], ["Br", "4i", 0, 0, 0.1604], ["Cl", "2b", 0, 0.5, 0.5]], "relaxed_in": "r²SCAN+rVV10", "starting_structure": "a calculated one from the Alexandria database"}, "values": {"refractive_index_at_long_wavelengths": 1.67, "electronic_permittivity": 2.8, "refractive_index_at_589_nm": 1.7, "refractive_index_at_589_nm_by_polarisation": {"along a": 1.69, "along b": 1.7, "along c": 1.71}, "birefringence_at_long_wavelengths": 0.016, "birefringence_at_589_nm": 0.017, "abbe_number": 38, "onset_of_direct_absorption_at_1_per_μm_eV": 5.91, "onset_above_band_gap_eV": 0.1, "onset_of_direct_absorption_at_10_per_μm_eV": 6.48, "direct_absorption_at_589_nm_per_μm": 0, "efficiency_of_an_ideal_solar_cell_0.5_μm_thick_by_direct_absorption_percent": 0.0}, "ground_state": {"method": "r²SCAN+rVV10", "program": "dft", "energy_above_hull_meV_per_atom": 6, "magnetic_order": "none"}, "notes_on_the_results": {"notes": ["Every transition is moved up by 0.63 eV, which makes the least direct gap 5.88 eV, as in HSE06. The band gap in HSE06 is 5.81 eV, and without phonons nothing is absorbed between the two.", "The transition across r²SCAN+rVV10's least direct gap, at Γ, is allowed: its Kane energy 2|p|²/m is 6.51 eV, as a mean over polarisations (5.8 along a, 7.0 along b and 6.7 along c). That is summed over the 3 transitions within about 0.03 eV of the lowest.", "The polarisations' onsets lie close together: their spread, from where one reaches 1 per μm to where all do, is 0.02 eV.", "Up to 13 eV, the mean ε₂, smoothed by 0.1 eV, has peaks of 3.6 at 7.0 eV and 4.0 at 8.3 eV.", "Spin–orbit coupling, which is left out, narrows the band gap by 0.08 eV, and may move the onsets by as much."]}, "run_times": {"this_property": ["HSE06 single point with band energies (7 atoms, 32 k-points, bands at 4 k-points): 13 s on 16 vCPUs (Intel Xeon).", "r²SCAN+rVV10 single point with independent-particle optics (7 atoms, 64 k-points, 79 bands, k·p interpolation between the k-points): 43 s on 4 vCPUs (Intel Xeon).", "r²SCAN+rVV10 single point with independent-particle optics (7 atoms, 64 k-points, 1 k-point for the optics, 30 empty bands): 27 s on 4 vCPUs (Intel Xeon).", "Together these used 8.1 vCPU-minutes."]}}